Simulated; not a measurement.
{"fragment": "cyclo[BBB]", "formula": "B3", "face": "Rh(211)", "about": "Part of a survey of atoms and small clusters of C, B, Si and P, some with N or O, which a precursor or co-reactant might leave in the thermal atomic layer deposition of Rh on itself. The slab was cut from the crystal at rev-vdW-DF2's lattice (a = 3.811 Å), and is 8.4 Å thick, with its lowest 50% of atoms held. It has (111) terraces three atoms wide, between (100) steps. In rev-vdW-DF2's tests of this slab with Cl, CO and an adatom, a finer k-mesh than the energies' moved an energy of adsorption by up to 0.02 eV (1.3%), a wider cell (where the site was the same) by 0.006 eV (0.4%), and more held layers by 0.03 eV (1.7%), where the percentages are of those energies' mean size. The clean slab has no moment in rev-vdW-DF2, but r²SCAN+rVV10 has a magnetic state that is 2 meV an atom lower, which isn't used.", "method": "Plane-wave PAW DFT. rev-vdW-DF2 made the structures and vibrations, from starts that learned potentials proposed, and r²SCAN+rVV10, optB88-vdW and RPBE are single points on those structures. optB88-vdW is close kin to rev-vdW-DF2, so their agreement shows little, and RPBE has no dispersion, so it binds large fragments too weakly. A star marks what is adsorbed. Each fragment is alone in its cell on a clean face, where a film that grows is crowded and rough. Energies are electronic, with no zero-point energy unless they say so. The slab is Rh72, with its lowest 36 atoms held, in a cell of 1.07 nm² by 22.5 Å, with a dipole correction. Its k-mesh is 2×2 shifted for structures and 3×3 for energies, which are extrapolated from a Gaussian smearing of 0.2 eV. Each energy had a search for lower electronic states. rev-vdW-DF2's also tested for a magnet, and the other methods have spin only where it found one. Free molecules and solids were relaxed in rev-vdW-DF2 too, in cells and meshes of their own, and each method has one cutoff for them and the slab. Atoms count as bonded within 1.22 times the sum of their covalent radii plus 0.1 Å, and hollows of different stacking aren't told apart. Wavenumbers are with the slab held still, so by the reduced mass the stretch of a bond to one of its atoms is too low, by up to about half where that atom is much the lighter.", "search": "The learned potential PET-MAD relaxed 112 starts, which were made by docking it at random sites. It then tried 64 changes to the lowest. Another learned potential relaxed 144 more starts. DFT relaxed 4 of the proposed structures.", "known_errors": ["Against 9 binding energies of H, O and small molecules on Ru, Rh and Ir, derived from measurements, the mean absolute error was 0.33 eV (29% of the mean size) in rev-vdW-DF2, 0.49 (43%) in r²SCAN+rVV10, 0.33 (29%) in optB88-vdW and 0.29 (25%) in RPBE. In rev-vdW-DF2, all of them were too strong. RPBE's error is mostly that of NH₃ and two alkanes, which it binds too weakly or not at all. In rev-vdW-DF2, 7 differences between them of over 0.2 eV (0.61 on average) were 25% off, and 100% had the right sign. So rev-vdW-DF2 missed our pass mark (0.2 eV and 25%, with differences under 50% off and 85% right in sign). Trends between faces are barely tested. No measured case had a halogen, a precursor or a large ligand, or was on Mo or a compound.", "No measured case had B, Si, P, a bare cluster or a C–C scission, and the error in an energy of formation grows with each atom.", "A random 75 early fragments were searched again, about three times as hard and from another seed. In rev-vdW-DF2 that found a state over 0.1 eV lower (3% of a mean formation energy) in 6 of them, by at most 0.8 eV. The larger ones among them had had about 50 to 65 starts on PET-MAD, where later ones have 112."], "first_starts_that_became_something_else_on_PET-MAD": {"B2* + B*": 45, "BBB*": 37, "3 B*": 3}, "formation_energy_eV": {"reaction": "3 BH3(g) → cyclo[BBB]* + 4.5 H2(g)", "rev-vdW-DF2": -4.13, "r²SCAN+rVV10": -4.4, "optB88-vdW": -3.56, "RPBE": -3.3, "range": "1.10 eV, 29% of their mean size (0.84 eV without RPBE)", "signs": "agree"}, "formation_energy_per_atom_eV": {"rev-vdW-DF2": -1.38, "r²SCAN+rVV10": -1.47, "optB88-vdW": -1.19, "RPBE": -1.1}, "in_rev-vdW-DF2": {"bonded": "B to 3 Rh (×2); B to 4 Rh", "bonds_to_the_slab_Å": {"B1–Rh(s)": [2.02, 2.05, 2.27], "B2–Rh(s)": [2.14, 2.15, 2.25, 2.25], "B3–Rh(s)": [2.01, 2.06, 2.27]}, "own_bonds_Å": {"B1–B2": 1.79, "B1–B3": 1.89, "B2–B3": 1.79}, "bader_charge_e": 0.32, "bader_charges_e": {"B1": 0.16, "B2": 0.01, "B3": 0.16}, "work_function_eV": {"clean": 5.15, "with_it": 5.22}, "d_band_centre_of_the_bonded_atoms_when_clean_eV": -1.79, "largest_move_of_a_slab_atom_Å": 0.19, "wavenumbers_cm-1": "222 326 355 405 462 525 574 581 708", "poses_and_their_eV_above_it_on_the_structures_mesh": [["B to 3 Rh (×2); B to 4 Rh", 0.0], ["B to 3 Rh; B to 2 Rh; B to 5 Rh", 0.52], ["B to 2 Rh; B to 3 Rh (×2)", 0.57]], "structure_Å": "B1 0.00 0.00 0.34; B2 -0.23 -1.77 0.29; B3 1.46 -1.19 0.34; Rh(s) -0.94 -0.49 -1.42; Rh(s) 1.65 0.53 -0.69; Rh(s) -0.57 2.02 -0.54; Rh(s) 1.17 -2.21 -1.42; Rh(s) -2.32 -2.20 0.06; Rh(s) -0.23 -3.91 0.06; Rh(s) 3.55 -1.34 -0.54"}, "run_times": ["a search for a fragment's poses with the learned potential PET-MAD (75 atoms): 1,145 s on 16 vCPUs (Intel Xeon).", "relaxations with a learned potential, and not DFT (75 atoms): 23 s on one shared H100.", "rev-vdW-DF2 relaxation of a slab, 5 runs (72 to 75 atoms): 34 to 106 s each on 16 vCPUs (AMD EPYC, Intel Xeon).", "rev-vdW-DF2 single point on a slab, with a search for lower electronic states, 3 runs (72 to 75 atoms): 15 to 388 s each on 16 vCPUs (AMD EPYC, Intel Xeon).", "r²SCAN+rVV10 single point on a slab, with a search for lower electronic states, 2 runs (72 to 75 atoms): 139 to 208 s each on 16 vCPUs (AMD EPYC, Intel Xeon).", "optB88-vdW single point on a slab, with a search for lower electronic states, 2 runs (72 to 75 atoms): 33 to 243 s each on 16 vCPUs (AMD EPYC, Intel Xeon).", "RPBE single point on a slab, with a search for lower electronic states, 2 runs (72 to 75 atoms): 38 to 57 s each on 16 vCPUs (AMD EPYC, Intel Xeon).", "rev-vdW-DF2 force constants of an adsorbate by finite differences in the DFT code (75 atoms): 774 s on 16 vCPUs (Intel Xeon)."]}